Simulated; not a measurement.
{"formula": "InNbO4", "space_group": "P2/c", "property": "point defect", "of": {"defect": "interstitial Nb"}, "method": {"name": "HSE06 supercell at one k-point, with the atoms relaxed from where r²SCAN left them after a search in PBEsol, and corrected for its size, with r²SCAN's changes of energy in a larger supercell of 240 atoms", "program": "VASP 6.6.1, with our DFT code for the band gap and the permittivities, and pydefect 0.10.1 for the correction", "known_error": "This sort of defect wasn't checked systematically, but donors' levels deeper than 0.1 eV were 0.3 eV from measured ones on average, and anion vacancies' 0.5 eV; those tests had no larger supercell and no relaxation in the hybrid."}, "notes": ["Charges from +5 to −1 were calculated, in a supercell of 96 atoms whose images lie 11.3 Å apart. There, at one mean-value k-point, away from Γ, VASP relaxed 38 defect structures with PBEsol, and then, with r²SCAN, the best at each charge that the defect held. A relaxation stops, often at its first step in the second functional, once it is predicted to gain under 4 meV more in the first or 8 meV in the second, and that gain is counted. One that runs out of steps may have up to 50 meV left. The size correction (after Kumagai and Oba) uses a static permittivity of 16 to 26 by axis.", "Each charge's spin was chosen at a k-point that splits degenerate levels, and in PBEsol unless another came close there, so a higher one may be the true one. Only its likeliest places were calculated, so a lower one may have been missed. Only the nearest neighbours are listed, so longer bonds may be left out.", "The remaining notes are on the crystal's structure and ground state.", "In a wide-gap oxide of Ti, V, Nb, Ta, Mo or W, the gap in r²SCAN is typically 0 to 15% below the measured edge of absorption, by our tests."], "caution": "Some of these results are doubtful; see the notes after them.", "structure": {"cell": {"a": 4.858, "b": 5.798, "c": 5.153, "beta": 91.02}, "sites": [["In", "2e", 0, 0.1811, 0.25], ["Nb", "2f", 0.5, 0.6782, 0.25], ["O", "4g", 0.2403, 0.1188, 0.5985], ["O", "4g", 0.2851, 0.3974, 0.0615]], "relaxed_in": "r²SCAN", "starting_structure": "a measured one from the Crystallography Open Database"}, "values": {"host_band_gap_eV": 4.87, "stable_charges": [5, 4, 3, 2, 1, 0, -1], "transition_levels": [{"charges": "+5/+4", "above_valence_band_eV": 2.67, "below_conduction_band_eV": 2.21}, {"charges": "+4/+3", "above_valence_band_eV": 2.99, "below_conduction_band_eV": 1.89}, {"charges": "+3/+2", "above_valence_band_eV": 2.99, "below_conduction_band_eV": 1.89}, {"charges": "+2/+1", "above_valence_band_eV": 3.47, "below_conduction_band_eV": 1.4}, {"charges": "+1/0", "above_valence_band_eV": 3.95, "below_conduction_band_eV": 0.93}, {"charges": "0/-1", "above_valence_band_eV": 4.3, "below_conduction_band_eV": 0.57}], "capture_of_a_carrier": {"charge_before": 4, "captures": "hole", "zero_phonon_line_eV": 2.67, "relaxation_energy_eV": 1.27, "mean_phonon_energy_meV": 65, "huang_rhys_factor": 19.6, "classical_barrier_to_nonradiative_capture_eV": 0.39, "emission_peak_if_radiative_eV": 1.4, "emission_width_at_300_K_eV": 0.73}}, "ground_state": {"method": "r²SCAN", "program": "our DFT code", "energy_above_hull_meV_per_atom": 0, "magnetic_order": "none"}, "notes_on_the_results": {"notes": ["VASP then relaxed the perfect cell and seven of the defect's structures in HSE06, on the same lattice. The perfect cell's atoms moved by up to 0.02 Å, which gained 0.12 eV, and the defect's structures were given the same moves beforehand. The valence-band top is the perfect cell's highest level, moved by r²SCAN's step from its k-point to the true top. The gap of 4.87 eV is HSE06's by our DFT code on r²SCAN's structure, plus the 0.07 eV by which relaxing widened it at the cell's k-point.", "With r²SCAN, VASP also relaxed the states that are stable or nearly so in a larger supercell, of 240 atoms whose images lie 15.5 Å apart, and corrected them likewise. That changed their energies by +0.06 eV at +5, +0.05 eV at +4, +0.02 eV at +3, −0.03 eV at +2, −0.07 eV at +1, −0.11 eV at 0 and −0.14 eV at −1. HSE06 wasn't run in that cell, and its energies at those charges are given the same changes.", "As the Fermi level rises through the gap, the defect's charge goes from +5 to +4, then +3, then +2, then +1, then 0, then −1. (+5/+4) lies 2.67 eV above the valence-band top and 2.21 eV below the conduction-band bottom. (+4/+3) lies 2.99 eV above the valence-band top and 1.89 eV below the conduction-band bottom. (+3/+2) lies 2.99 eV above the valence-band top and 1.89 eV below the conduction-band bottom. (+2/+1) lies 3.47 eV above the valence-band top and 1.40 eV below the conduction-band bottom. (+1/0) lies 3.95 eV above the valence-band top and 0.93 eV below the conduction-band bottom. (0/−1) lies 4.30 eV above the valence-band top and 0.57 eV below the conduction-band bottom.", "Counting from the valence-band top, the study from r²SCAN's energies, in HSE06's gap of 4.80 eV on r²SCAN's structure, has (+5/+4) at 2.67 eV; (+4/+3) at 2.97 eV; (+3/+2) at 3.06 eV; (+2/+1) at 3.45 eV; (+1/0) at 3.92 eV; (0/−1) at 4.17 eV.", "At a charge of +3, with two unpaired electrons and 86% of the atoms' spin on three Nb, it has 6 O at 1.97 to 2.13 Å. At a charge of +2, with one unpaired electron and 83% of the atoms' spin on two Nb, it has 6 O at 1.99 to 2.14 Å. At a charge of +4, with one unpaired electron and 81% of the atoms' spin on two Nb, it has 6 O at 1.96 to 2.10 Å. At a charge of +1, it has 6 O at 2.01 to 2.24 Å. At a charge of +5, it has 6 O at 1.89 to 2.07 Å.", "The defect's own relaxation in HSE06 gained 0.07 eV at +5, 0.06 eV at +4, 0.04 eV at +3, 0.05 eV at +2, 0.04 eV at +1, 0.09 eV at 0 and 0.06 eV at −1.", "At a charge of +4 the defect can capture a hole from the valence-band top, which frees 2.67 eV. The atoms then move, by 2.7 amu^½ Å in mass-weighted distance, and give 1.27 eV to phonons, so the emission peaks at 1.40 eV. Of that relaxation, 0.37 eV is the correction for the cell's size, mostly for the ions' polarisation beyond it. The motion and its forces are only those within the cell. By the forces that set off that motion, the phonons' mean energy is 65 meV, and so the Huang–Rhys factor is 20. That makes the band 0.67 eV wide at half its height in the cold, and 0.73 eV at 300 K. The two states' parabolas cross 0.39 eV up, which is the classical barrier to capture without light. Any error in HSE06's gap passes into these energies. Stiff modes rule the phonons' mean energy, so the Huang–Rhys factor is a lower bound. In our one test, HSE06 put the emission of C in GaN 0.6 eV too low.", "Where Nb has a partly filled d or f shell, its levels are less sure, since its starting structures and spins come from semilocal functionals, and a hybrid too can misplace such a shell. At a charge of +5 the correction for the cell's size is 2.8 eV. It takes the charge as a point, and hasn't been tested here at so high a charge, so what rests on that state is less sure than usual.", "In r²SCAN another spin lay about as low at a charge of +3 and +1. The hybrid may not have been run with that spin, so such a charge may be more stable than it seems here.", "The charge +3 is stable by only 0.01 eV, which is within this method's error, so it may not be stable at all. In such a compound of Nb, HSE06's gap may be too wide as well as too narrow, and the levels' depths err with it."]}, "run_times": {"this_property": ["Our DFT code, r²SCAN single point (12 atoms, 72 k-points): 4 s on 4 vCPUs (AMD EPYC 9R45).", "Our DFT code, HSE06 single point with band energies (12 atoms, 36 k-points, bands at 12 k-points): 70 s on 16 vCPUs (AMD EPYC).", "Our DFT code, r²SCAN single point with band energies (12 atoms, 128 k-points, bands at 4 k-points): 10 s on 4 vCPUs (AMD EPYC).", "Our DFT code, r²SCAN DFPT Γ-point phonons, permittivity and Born charges with their ground state (12 atoms, 72 k-points, further k-points of its own for the field's response): 79 s on 4 vCPUs (Intel Xeon Platinum 8375C).", "pydefect, finite-size charge corrections, 59 runs: 2 to 4 s each on 4 vCPUs, summing to 2.6 min.", "Its runs, timed or not, include those on the perfect crystal, and the semilocal search for the defect's structures."]}}